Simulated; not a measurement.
{"formula": "PtAuF6", "space_group": "P-1", "property": "band gap and magnetic moments under pressure", "method": {"name": "r²SCAN, from cells of slightly less and more volume with the shape and atoms relaxed, at 0 K", "program": "dft", "known_error": "In our tests of r²SCAN on nine mostly stiff crystals without moments, the gap's dE/d ln V was on average 1.0 eV from the measured one and its dE/dP 7 meV per GPa, though a soft crystal's error per GPa can be many times that, and those tests say nothing of a magnet's slopes."}, "notes": ["The slopes leave out spin–orbit coupling, which can change them.", "The remaining notes are on the crystal's structure and ground state.", "r²SCAN can choose the wrong magnetic order, or give one to a crystal that really has none."], "caution": "Some of these results are doubtful; see the notes after them.", "structure": {"cell": {"a": 5.011, "b": 5.07, "c": 10.28, "alpha": 79.25, "beta": 79.75, "gamma": 61.1}, "sites": [["Pt", "2i", 0.163, 0.3064, 0.2494], ["Au", "1a", 0, 0, 0], ["Au", "1h", 0.5, 0.5, 0.5], ["F", "2i", 0.1183, 0.6509, 0.8711], ["F", "2i", 0.105, 0.9856, 0.358], ["F", "2i", 0.1724, 0.4081, 0.6345], ["F", "2i", 0.2374, 0.6353, 0.1404], ["F", "2i", 0.4581, 0.2441, 0.3679], ["F", "2i", 0.5139, 0.9655, 0.8637]], "relaxed_in": "r²SCAN", "starting_structure": "a guess, made by putting other elements into another crystal's structure, and relaxing or resizing it with learned potentials"}, "values": {"gap_slope_with_pressure_meV_per_GPa": -1.8, "gap_slope_with_log_volume_eV": 0.06, "least_direct_gap_slope_with_log_volume_eV": -0.25, "log_moment_slope_with_log_volume": 0.04, "hydrostatic_bulk_modulus_GPa": 35.5}, "ground_state": {"method": "r²SCAN", "program": "dft", "energy_above_hull_meV_per_atom": 0, "band_gap_eV": 0.97, "band_gap_with_spin_orbit_eV": 0.88, "magnetic_order": "ferromagnetic", "kind_of_order_is_decided_in_this_method": false}, "notes_on_the_results": {"notes": ["With 2% less and more volume (steps of 0.02 in ln V), and the shape and atoms relaxed, in the same magnetic order, the pressure changes by +0.78 and −0.64 GPa, which is a bulk modulus of 35.5 GPa. Each 1% of volume changes a by 0.30%, b by 0.39% and c by 0.14%, and the angles too.", "The r²SCAN gap changes by −2 meV when squeezed and by +1 meV when stretched, so dE/d ln V is 0.06 eV and dE/dP is −1.8 meV per GPa.", "The least direct gap changes by +4 meV when squeezed and by −6 meV when stretched, so its dE/d ln V is −0.25 eV and its dE/dP is 7.0 meV per GPa.", "The integral of the spin density's size, which is 0.14 μB per atom, changes by −0.09% when squeezed and by +0.09% when stretched, so d ln m/d ln V is 0.04. The net moment doesn't change.", "A slope of under 1 eV in the volume is within the method's error, so even its sign is unsure.", "The remaining notes are on the crystal's structure and ground state.", "The magnetic order is undecided, since the lowest states are too close to rank with confidence.", "The gap depends on the order: in r²SCAN and on the same k-points, another state, with opposed spins and no net moment, has a gap that is 0.06 eV wider.", "Without a U, the gap in r²SCAN of a compound with moments on an open d shell can be several times too narrow."]}, "run_times": {"this_property": ["r²SCAN relaxation in a fixed cell, 11 runs (16 atoms, 192 k-points, spin-polarised): from 35 s (1 step) to 75 s (6 steps) on 16 vCPUs (AMD EPYC), summing to 10 min.", "r²SCAN single point with band energies, 3 runs (16 atoms, 192 k-points, bands at 55 k-points, spin-polarised): 24 to 33 s each on 16 vCPUs (AMD EPYC), summing to 88 s.", "Together these used 3.2 vCPU-hours."]}}